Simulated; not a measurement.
{"formula": "MgCN2", "space_group": "Pnma", "property": "orbital make-up of the electronic states", "method": {"name": "r²SCAN, with Löwdin's projections of the states", "program": "our DFT code", "known_error": "In our tests on 61 crystals, our DFT code and VASP agreed within 0.05 eV on a centre and 1 point on a share nine times in ten, but another choice of orbitals often changes a share by 10 to 60% of itself, and typically moves a centre by 0.1 eV, or by 0.3 for an early metal's d and 0.7 for a metal's p."}, "notes": ["Our DFT code projects the states on free atoms' orbitals, made orthogonal by Löwdin's method, and our own script averages over energy, so counts and shares are approximate.", "A shell's centre is the mean energy of the middle 80% of its filled states, over all its element's atoms, and its marks are the means around their 10% and 90% points. Its count includes its share of the bonds, so a formally empty shell has one too.", "What a shell has below the lowest energy that is counted, as in the 2s bands of N, O and F, is left out, so its count can be short.", "Energies are from the valence-band top, and states are counted down to −12 eV. A shell may have gaps between its marks, so its centre is a mean and needn't be a level. Weight in a distant band can pull a mark far out, and the centre too.", "The shares of the highest filled and the lowest empty state are means over any states that are degenerate with them. Those within 0.3 eV can differ, since a flatter band nearby can outweigh that state.", "The rest of the states lies in shells that aren't named, such as most elements' outer s, or in no orbital, as between the atoms. Most metals' empty p shells aren't projected on, so their neighbours' counts and shares take in part of that weight.", "The remaining notes are on the crystal's structure and ground state.", "The gap in r²SCAN is typically 20 to 30% too narrow, by our tests."], "values": {"filled_shells": {"C 2p": {"electrons_per_atom": 1.9, "centre_eV": -4.93, "lower_mark_eV": -6.5, "upper_mark_eV": -3.8}, "N 2p": {"electrons_per_atom": 4.2, "centre_eV": -3.32, "lower_mark_eV": -6.5, "upper_mark_eV": -0.6}}, "shares_within_0.3_eV_of_the_valence_band_top_percent": {"N 2p": 98, "the rest": 2}, "shares_within_0.3_eV_of_the_conduction_band_bottom_percent": {"C 2p": 45, "N 2p": 28, "the rest": 27}, "shares_of_the_highest_filled_state_percent": {"N 2p": 98, "the rest": 2}, "shares_of_the_lowest_empty_state_percent": {"C 2p": 47, "N 2p": 26, "the rest": 27}}, "structure": {"cell": {"a": 10.818, "b": 3.261, "c": 4.791}, "sites": [["Mg", "4c", 0.1282, 0.25, 0.0737], ["C", "4c", 0.3789, 0.25, 0.0761], ["N", "4c", 0.3166, 0.25, 0.8619], ["N", "4c", 0.4349, 0.25, 0.2973]], "relaxed_in": "r²SCAN", "starting_structure": "a guess, made by putting other elements into another crystal's structure, and relaxing or resizing it with learned potentials"}, "ground_state": {"method": "r²SCAN", "program": "our DFT code", "energy_above_hull_meV_per_atom": 30, "magnetic_order": "none"}, "notes_on_the_results": {"notes": ["The remaining notes are on the crystal's structure and ground state.", "The crystal lies 30 meV per atom above another structure of this formula, one from the Materials Project in space group R-3m."]}, "run_times": {"this_property": ["Our DFT code, r²SCAN single point with density of states (16 atoms, 144 k-points, 1,020-point k-mesh for the density of states): 13 s on 16 vCPUs (AMD EPYC)."]}}